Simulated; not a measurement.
{"formula": "ZnSiO3", "space_group": "R-3", "property": "surface energy and band edges", "of": {"face": "(1 1 -2 3)", "termination": "Zn, with 2 O at 0.49 Å beneath it as cut"}, "method": {"name": "r²SCAN on a slab, with HSE06 for the band edges that are marked so", "program": "dft", "known_error": "In our tests on ten faces, ionisation energies were on average 0.4 eV off in HSE06 and 0.8 in r²SCAN, and up to 1.1 and 1.7 too low (MgO), and seven faces' affinities 0.3 and 0.4 eV off on average, and up to 0.9 and 1.2; the surface energy is untested."}, "notes": ["The band edges are the crystal's own, and leave out the face's states in the gap.", "The cut breaks 14.1 Zn–O (1.97 to 2.30 Å) and 9.4 Si–O (1.77 to 1.81 Å) bonds per nm², for the two new faces together.", "The slab is bare and stoichiometric. A learned potential (PET-OMat) chose its cut and starting positions, from which r²SCAN relaxed it, with its middle held. A reconstruction may have been missed.", "The remaining notes are on the crystal's structure and ground state.", "The gap in r²SCAN is typically 20 to 30% too narrow, by our tests."], "caution": "Some of these results are doubtful; see the notes after them.", "values": {"surface_energy_J_per_m2": 1.09, "ionisation_energy_eV": 6.94, "electron_affinity_eV": 2.22, "ionisation_energy_hse06_eV": 7.74, "electron_affinity_hse06_eV": 1.77, "gap_at_face_eV": 4.06, "empty_surface_states_below_conduction_bottom_eV": 0.66, "tensile_surface_stress_averaged_over_directions_N_per_m": -0.2, "outer_atoms_move_out_from_slab_middle_A": {"Zn": -0.71}}, "structure": {"cell": {"a": 4.748, "c": 13.774}, "sites": [["Zn", "6c", 0, 0, 0.132], ["Si", "6c", 0, 0, 0.3397], ["O", "18f", 0.0091, 0.3816, 0.9281]], "relaxed_in": "r²SCAN", "starting_structure": "a calculated one from the Open Quantum Materials Database", "slab": {"atoms": 80, "thickness_A": 16.9, "surface_cell": {"a": 5.35, "b": 8.22, "gamma": 75.1}}}, "ground_state": {"method": "r²SCAN", "program": "dft", "energy_above_hull_meV_per_atom": 115, "magnetic_order": "none"}, "notes_on_the_results": {"notes": ["Relaxing moves Zn atoms by up to 1.2 Å, so the values are of a face that has rearranged, and may no longer end as it was cut.", "The remaining notes are on the crystal's structure and ground state.", "Another structure of this formula, a measured one (COD 2106565) in space group C2/c, lies 88 meV per atom below the crystal."]}, "run_times": {"this_property": ["The learned potential PET-OMat, first guess at the structure, which DFT may not use (10 atoms): 7 s on 4 vCPUs (Intel Xeon).", "The learned potential PET-OMat, screening and relaxations of candidate slabs, 3 runs (at most 128 atoms): from 62 s (1 face) to 6.0 min (14 faces) on 16 vCPUs, summing to 9.0 min.", "r²SCAN relaxation in a fixed cell, 6 runs (cell with vacuum): from 8 s (30 atoms, 16 k-points, 5 steps) to 36 s (80 atoms, 6 k-points, 7 steps) on 16 vCPUs (AMD EPYC), summing to 97 s.", "r²SCAN single point, 6 runs: from 10 s to 15 s (both of those: 30 atoms, 9 k-points, cell with vacuum) on 4 vCPUs (AMD EPYC), summing to 73 s.", "r²SCAN single point, 6 runs (cell with vacuum): from 9 s (50 atoms, 6 k-points) to 28 s (50 atoms, 20 k-points) on 16 vCPUs (AMD EPYC), summing to 93 s.", "r²SCAN single point with band energies, 3 runs (cell with vacuum): from 24 s (50 atoms, 25 k-points, bands at 14 k-points) to 56 s (80 atoms, 12 k-points, bands at 29 k-points) on 16 vCPUs (AMD EPYC), summing to 1.9 min.", "r²SCAN single point with band energies, 2 runs (10 atoms, bands at 1 k-point): 7 s (4×4×4 k-mesh) and 7 s (98 k-points) on 4 vCPUs (AMD EPYC).", "HSE06 single point with band energies (10 atoms, 4×4×4 k-mesh, bands at 2 k-points): 9 s on 16 vCPUs (AMD EPYC).", "HSE06 single point, 3 runs (cell with vacuum): from 46 s (30 atoms, 9 k-points) to 5.6 min (50 atoms, 6 k-points) on 16 vCPUs (AMD EPYC), summing to 7.9 min.", "Together these used 6.0 vCPU-hours.", "These runs were for 3 cuts of its faces together."]}}